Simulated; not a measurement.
{"formula": "Rb4Ge(P2S6)2", "space_group": "C2/c", "property": "relaxed structure and ground state", "method": {"name": "PBE", "program": "dft", "in_general": "The crystal is relaxed with density functional theory in a plane-wave PAW code, using PBE, a GGA functional, with spin. DFT starts from a learned potential's guess (PET-MAD or PET-OMat) where that lies near the starting structure, and from the starting structure too where the guess goes far. A few collinear magnetic orders are tried wherever a moment survives, and the relaxation keeps the starting symmetry unless such an order lowers it. All this is at 0 K, for perfectly ordered crystals, without zero-point energy, spin–orbit coupling, a Hubbard U or long-range dispersion forces."}, "values": {"volume_Å3_per_atom": 30.73, "density_g_per_cm3": 2.38, "formation_energy_eV_per_atom": -0.689, "band_gap_eV": 2.16, "least_direct_gap_eV": 2.19, "magnetic_order": "none"}, "structure": {"cell": {"a": 12.92, "b": 8.405, "c": 24.288, "beta": 101.82}, "sites": [["Rb", "8f", 0.0992, 0.0681, 0.1806], ["Rb", "8f", 0.1895, 0.4842, 0.5463], ["Ge", "4e", 0, 0.5251, 0.25], ["P", "8f", 0.0942, 0.305, 0.8715], ["P", "8f", 0.1423, 0.4332, 0.383], ["S", "8f", 0.0394, 0.3121, 0.4172], ["S", "8f", 0.0599, 0.341, 0.6828], ["S", "8f", 0.07, 0.221, 0.9438], ["S", "8f", 0.135, 0.3701, 0.2943], ["S", "8f", 0.1881, 0.1857, 0.8299], ["S", "8f", 0.2063, 0.0798, 0.5788]], "relaxed_in": "PBE", "starting_structure": "a measured one from the Crystallography Open Database", "before_relaxation": {"space_group": "C2/c", "cell": {"a": 12.322, "b": 8.046, "c": 23.574, "beta": 100.62}, "sites": [["Rb", "8f", 0.0935, 0.0725, 0.1861], ["Rb", "8f", 0.1882, 0.4802, 0.5482], ["Ge", "4e", 0, 0.5259, 0.25], ["P", "8f", 0.0905, 0.2996, 0.8719], ["P", "8f", 0.146, 0.4361, 0.3837], ["S", "8f", 0.0431, 0.303, 0.4194], ["S", "8f", 0.0674, 0.343, 0.6817], ["S", "8f", 0.0683, 0.2154, 0.9465], ["S", "8f", 0.1393, 0.3682, 0.2941], ["S", "8f", 0.1826, 0.1726, 0.8266], ["S", "8f", 0.1983, 0.0642, 0.5784]]}}, "measured": ["Measured at an unlisted temperature: a = 12.322 Å, b = 8.046 Å, c = 23.574 Å and β = 100.62° (Morris et al., Journal of the American Chemical Society, 2012; COD 4119039). The relaxed volume is 12.4% larger. In the measured cell, the relaxed fractional coordinates put every atom within 0.17 Å of its measured place."], "notes_on_the_results": {"notes": ["Relaxed Rb₄Ge(P₂S₆)₂: space group C2/c, 42 atoms in the primitive cell, 30.73 Å³ per atom, 2.38 g/cm³", "Neighbours: Rb1 and Rb2 have 10 S at 3.31 to 4.24 Å [2 more S at 4.99 to 5.07 Å]. Ge has 4 S (2 at 2.25 and 2 at 2.26 Å) [GeS₄ tetrahedron, angles 107 to 120°]. P1 and P2 have 3 S at 1.98 to 2.20 Å and 1 P at 2.29 Å. S1 and S6 have 1 P at 1.99 Å and 3 Rb at 3.31 to 3.68 Å. S2 has 1 P at 2.17 Å, 1 Ge at 2.25 Å (P–S–Ge 96°) and 1 Rb at 3.48 Å. S3 has 1 P at 1.98 Å and 4 Rb at 3.63 to 4.14 Å. S4 has 1 P at 2.20 Å, 1 Ge at 2.26 Å (P–S–Ge 102°) and 3 Rb (1 at 3.71, 1 at 3.75 and 1 at 4.09 Å). S5 has 1 P at 2.00 Å and 2 Rb at 3.49 and 3.53 Å. The shortest Rb–P distance is 3.91 Å.", "Formation energy: −0.689 eV per atom, from bcc Rb (space group Im-3m), Ge (space group Fd-3m), black P (space group Cmce; measured enthalpies usually start from red P or else from white P, which lies higher) and orthorhombic S₈ (space group Fddd).", "Magnetism: no moments survive from a start with parallel spins.", "Band gap (PBE): 2.16 eV, indirect, from a point near k = (0.46, 0.02, −0.54) to Γ. At their nearest, the two edges' k-points lie 0.24 Å⁻¹ apart. The least direct gap is 2.19 eV, at Γ. Here k is in the reciprocal axes of the conventional cell."]}, "run_times": {"this_calculation": ["The learned potential PET-MAD, first guess at the structure, which DFT may not use (42 atoms): 11 s on 4 vCPUs (Intel Xeon).", "PBE single point, 2 runs (42 atoms): 12 s (9 k-points, spin-polarised) and 14 s (36 k-points) on 16 vCPUs (AMD EPYC).", "PBE relaxation (42 atoms, 9 k-points, 10 steps): 14 s on 16 vCPUs (AMD EPYC).", "PBE single point with band energies, 3 runs (42 atoms, 9 k-points): from 10 s (bands at 17 k-points) to 18 s (bands at 41 k-points) on 16 vCPUs (AMD EPYC), summing to 42 s.", "Together these used 23 vCPU-minutes."]}}